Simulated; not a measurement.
{"formula": "SnTaNbO6", "space_group": "P-31c", "property": "band gap under pressure", "method": {"name": "r²SCAN, from cells of slightly less and more volume with the shape and atoms relaxed, at 0 K", "program": "dft", "known_error": "In our tests of r²SCAN on nine mostly stiff crystals without moments, the gap's dE/d ln V was on average 1.0 eV from the measured one and its dE/dP 7 meV per GPa, though a soft crystal's error per GPa can be many times that."}, "notes": ["The slopes leave out spin–orbit coupling, which can change them.", "The remaining notes are on the crystal's structure and ground state.", "The gap in r²SCAN is typically 20 to 30% too narrow, by our tests."], "values": {"gap_slope_with_pressure_meV_per_GPa": -93.1, "gap_slope_with_log_volume_eV": 7.96, "least_direct_gap_slope_with_log_volume_eV": 7.66, "hydrostatic_bulk_modulus_GPa": 85.5}, "structure": {"cell": {"a": 5.313, "c": 10.316}, "sites": [["Sn", "2b", 0, 0, 0], ["Ta", "2c", "1/3", "2/3", 0.25], ["Nb", "2d", "2/3", "1/3", 0.25], ["O", "12i", 0.0005, 0.3788, 0.1441]], "relaxed_in": "r²SCAN", "starting_structure": "a calculated one from the Alexandria database"}, "ground_state": {"method": "r²SCAN", "program": "dft", "energy_above_hull_meV_per_atom": 96, "band_gap_eV": 1.68, "band_gap_with_spin_orbit_eV": 1.67, "magnetic_order": "none"}, "notes_on_the_results": {"notes": ["With 2% less and more volume (steps of 0.02 in ln V), and the shape and atoms relaxed, the pressure changes by +1.78 and −1.64 GPa, which is a bulk modulus of 85.5 GPa. Each 1% of volume changes a by 0.12% and c by 0.75%.", "The r²SCAN gap changes by −162 meV when squeezed and by +156 meV when stretched, so dE/d ln V is 7.96 eV and dE/dP is −93.1 meV per GPa.", "The least direct gap changes by −155 meV when squeezed and by +151 meV when stretched, so its dE/d ln V is 7.66 eV and its dE/dP is −89.7 meV per GPa."]}, "run_times": {"this_property": ["r²SCAN relaxation in a fixed cell, 5 runs (18 atoms, 196 k-points): from 10 s (1 step) to 28 s (4 steps) on 16 vCPUs (Intel Xeon), summing to 86 s.", "r²SCAN single point with band energies, 3 runs (18 atoms, 48 k-points, bands at 31 k-points): 33 to 35 s each on 4 vCPUs (Intel Xeon), summing to 1.7 min.", "Together these used 30 vCPU-minutes."]}}